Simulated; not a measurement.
{"formula": "HgPbP14", "space_group": "Pnma", "property": "point defect", "of": {"defect": "S on P's site", "site": ["P", "8d", 0.1387, 0.0484, 0.1357]}, "method": {"name": "r²SCAN supercell at one k-point, searched from several starting structures in PBEsol, corrected for its size, and set against HSE06's band edges", "program": "VASP 6.6.1, with our DFT code for the band edges and the permittivity, and pydefect 0.10.1 for the correction"}, "notes": ["Only the nearest neighbours are listed, so longer bonds may be left out."], "caution": "The crystal's structure or ground state is in some doubt; see the notes after the results.", "structure": {"cell": {"a": 13.229, "b": 9.874, "c": 11.041}, "sites": [["Hg", "4c", 0.1851, 0.25, -0.0004], ["Pb", "4c", 0.3256, 0.25, 0.5917], ["P", "4c", 0.0279, 0.25, 0.8395], ["P", "4c", 0.0887, 0.25, 0.3936], ["P", "4c", 0.3276, 0.25, 0.8464], ["P", "4c", 0.4502, 0.25, 0.2233], ["P", "8d", 0.0249, 0.5766, 0.8472], ["P", "8d", 0.0799, 0.5784, 0.4107], ["P", "8d", 0.0598, 0.0831, 0.7128], ["P", "8d", 0.1387, 0.0484, 0.1357], ["P", "8d", 0.1788, 0.0771, 0.326]], "relaxed_in": "r²SCAN", "starting_structure": "a measured one from the Crystallography Open Database"}, "values": {"host_band_gap_eV": 2.04, "stable_charges": [1, -1], "further_charges_may_be_stable": true, "transition_levels": [{"charges": "+1/-1", "above_valence_band_eV": 1.52, "below_conduction_band_eV": 0.52}], "formation_energy_with_fermi_level_at_valence_band_top_eV": {"+1": -0.29, "0": 1.3, "-1": 2.74}, "formation_energy_with_fermi_level_in_mid_gap_eV": 0.73, "growth_for_these_energies": {"favours_the_defect": "most", "chemical_potentials_from_elements_at_0_K_eV": {"S": -0.6, "P": 0.0}, "in_equilibrium_with": ["elemental P", "solid HgP₂ (structure by analogy)", "solid Pb₂P₂S₆ from the Materials Project"]}, "capture_of_a_carrier": {"charge_before": -1, "captures": "hole", "zero_phonon_line_eV": 1.44, "relaxation_energy_eV": 0.45, "mean_phonon_energy_meV": 15, "huang_rhys_factor": 30.8, "classical_barrier_to_nonradiative_capture_eV": 0.54, "emission_peak_if_radiative_eV": 0.99, "emission_width_at_300_K_eV": 0.37}}, "ground_state": {"method": "r²SCAN", "program": "our DFT code", "energy_above_hull_meV_per_atom": 0, "magnetic_order": "none"}, "notes_on_the_results": {"notes": ["Charges from +1 to −1 were calculated, in a supercell of 64 atoms whose images lie 9.9 Å apart. There, at one mean-value k-point, away from Γ, VASP relaxed 14 defect structures with PBEsol, and then, with r²SCAN, the best at each charge that the defect held. A relaxation stops, often at its first step in the second functional, once it is predicted to gain under 4 meV more in the first or 8 meV in the second, and that gain is counted. One that runs out of steps may have up to 50 meV left. The size correction (after Kumagai and Oba) uses a static permittivity of 11.0 to 18.9 by axis. Of three sites it is on the one that is lowest at a charge of +1, by 0.73 and 0.76 eV in PBEsol. Its other charges were started only there, and on another site its levels may differ. Of the nine sites that P has, only three were calculated.", "Aligned by the mean electrostatic potential, HSE06's valence-band top lies 0.27 eV below r²SCAN's, and its conduction-band bottom 0.19 eV above r²SCAN's, whose gap is 1.59 eV with the supercell's settings. These values leave out spin–orbit coupling, which narrows the ground state's gap by 0.03 eV. Unless it is said below, a deep level stays put while those edges move, so its depth changes by that edge's shift.", "The level (+1/−1) takes more than one electron at once, but there the charge 0 lies 0.07 eV higher, so near that a negative U isn't shown.", "At a charge of +1, it has 2 P at 2.13 Å, where P had 2 P at 2.19 Å and 1 Hg at 2.57 Å (of which 1 Hg is now 3.04 Å away). At a charge of −1, it has 1 P at 2.11 Å and 1 Hg at 2.65 Å, where P had 2 P at 2.19 Å and 1 Hg at 2.57 Å (of which 1 P is now 3.42 Å away), and lies 1.1 Å off the site.", "At a charge of −1 the defect can capture a hole from the valence-band top, which frees 1.44 eV. The atoms then move, by 8.7 amu^½ Å in mass-weighted distance, and give 0.45 eV to phonons, so the emission peaks at 0.99 eV. Of that relaxation, 0.05 eV is the correction for the cell's size, mostly for the ions' polarisation beyond it. The motion and its forces are only those within the cell. By the forces that set off that motion, the phonons' mean energy is 15 meV, and so the Huang–Rhys factor is 31. That makes the band 0.19 eV wide at half its height in the cold, and 0.37 eV at 300 K. The two states' parabolas cross 0.54 eV up, which is the classical barrier to capture without light. Any error in HSE06's gap passes into these energies. This capture is at the level (0/−1), 1.44 eV above the valence-band top and 0.60 eV below the conduction-band bottom. That isn't among the levels above, since the state at a charge of 0 misses being stable by 0.07 eV where it comes nearest. In that state, with one unpaired electron and 77% of the atoms' spin on one P and one S, it has 1 P at 2.09 Å, where P had 2 P at 2.19 Å and 1 Hg at 2.57 Å (of which 1 Hg is now 2.80 Å away and 1 P is now 2.82 Å away), and lies 0.4 Å off the site. Stiff modes rule the phonons' mean energy, so the Huang–Rhys factor is a lower bound. In our tests in GaN, this method's emission peaks were 0.15 to 0.9 eV too low.", "With the Fermi level less than 0.29 eV above the valence-band top its energy is below zero, so it would form until it had pushed the Fermi level back.", "The remaining notes are on the crystal's structure and ground state.", "The crystal's relaxation moved far from the starting structure.", "Its volume ends 6% larger than in the measured structure from which it began, which is beyond the usual error.", "Spin–orbit coupling narrows the gap in r²SCAN little, if at all. In our tests on such compounds of Pb, Bi or Po, that gap was typically 20 to 30% narrower than HSE06's, which may itself be too wide."], "on_the_method": {"known_error": "Twenty donors' levels were 0.15 eV from measured ones on average, but the seven deeper than 0.1 eV were 0.4 off and the worst 1.4; formation energies were 0.5 eV off for Schottky and Frenkel pairs, nearly all in halides, and a like calculation of neutral oxygen vacancies was 0.8 eV off."}}, "run_times": {"this_property": ["Our DFT code, r²SCAN single point (64 atoms, 8 k-points): 16 s on 16 vCPUs (AMD EPYC).", "Our DFT code, HSE06 single point with band energies (64 atoms, 4 k-points, bands at 2 k-points): 8.0 min on 32 vCPUs (AMD EPYC).", "Our DFT code, r²SCAN single point with band energies (64 atoms, 3×3×3 k-mesh, bands at 4 k-points): 22 s on 16 vCPUs (AMD EPYC).", "Our DFT code, r²SCAN DFPT Γ-point phonons, permittivity and Born charges with their ground state (64 atoms, 18 k-points, further k-points of its own for the field's response): 14 min on 16 vCPUs (AMD EPYC).", "pydefect, finite-size charge corrections, 14 runs: 1 to 3 s each on 4 vCPUs (AMD EPYC), summing to 34 s.", "Its runs, timed or not, include those on the perfect crystal, and any on an element, but not those behind its hull of competing phases."]}}